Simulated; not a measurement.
{"material": "Nb₂Se on SiGe(110)", "family": "metallic compounds on silicon and germanium", "design": {"semiconductor": "SiGe", "face": "(110)", "contact": "Nb2Se"}, "name": "Nb₂Se on SiGe(110)", "semiconductor": "SiGe", "semiconductor_face": "(110)", "contact": "Nb2Se", "contact_structure": "relaxed from COD 2106860", "contact_space_group": "C2/m", "spin": "none, so any magnetic order is left out", "terminating_element": null, "segregated_element": null, "method": "Periodic cells of alternating semiconductor and contact, each with two interfaces and its own orientation of the contact, which takes the strain. The learned potential PET-MAD chose each cell's endings and arrangement. Our DFT code then relaxed all but the semiconductor's middle in r²SCAN (PAW, 480 eV). A barrier joins r²SCAN's Fermi level to the bulk's HSE06 band edges through the electrostatic potential in that middle, with spin–orbit coupling in the valence edge. It and the interface energy are means of the cell's two interfaces. The interface energy is against the bulk semiconductor and the strained contact, whose strain energy is the learned potential's, at the chemical potentials given, which are in the middle of any range that is left free, and against the pure element for any added atoms. That with no reservoir has each cell at the potentials that favour it least, of those that the two crystals allow. A relaxation has settled once its forces are under 0.12 eV/Å and the next step promises under 0.03 eV, or once they are under 0.35 eV/Å and two steps have gained under 0.03 eV.", "check_against_measurements": {"summary": "This method failed its comparison with measurements on such contacts. Against published barriers of 12 compound contacts on Si and Ge, half of them sputtered nitrides and most with one reading, it was 0.30 eV off (root mean square). The difference between two contacts was 0.36 eV off, which is worse than the 0.26 eV of predicting none, and had the right sign in only 7 of 18 pairs that differ by 0.2 eV or more. Three of the nitrides, including the worst miss, had an amorphous layer at the interface, which the calculation lacks, but it fails without them too. SiGe and interface energies are unchecked. So these values are this method's, and aren't known to be a real contact's.", "properties": {}}, "notes": ["with one cell, the barrier is that of the arrangement found, and another search could give a different one", "every interface is clean and at 0 K; the search lets the outer 3 to 4 Å of each crystal mix, which for a reactive metal can take up most or all of the contact, as that may be only 11 Å thick", "the search is short and can miss the lowest arrangement, and the barriers have no image lowering or band bending", "the k-mesh is shifted to leave out the zone's centre, so states at a band's very edge aren't sampled; a negative barrier means that the Fermi level lies in the band, and its size is rough", "VASP supplied the band edges' small steps from the k-mesh to the true extrema, and the spin–orbit shift", "SiGe is an ordered crystal, which stands for the alloy with equal parts"], "electron_barrier_eV": 0.41, "hole_barrier_eV": 0.62, "hse06_band_gap_eV": 1.03, "interface_energy_J_per_m2": 0.77, "interface_energy_with_no_reservoir_J_per_m2": 1.07, "values_are": "means over the cells", "cells_without_a_result": 0, "barrier_standard_error_eV": 0.14, "barrier_standard_error_is": "from the 0.14 eV by which such a contact's cells usually scatter", "chemical_potentials_against_the_elements_eV": {"Si": 0.01, "Ge": 0.01, "Nb": -0.46, "Se": -0.94}, "cells": [{"contact_face": "(100)", "contact_strains_percent": [2.8, -1.2], "area_angstrom2": 65.2, "formula": "Ge42Nb33Se19Si41", "electron_barrier_eV": 0.41, "hole_barrier_eV": 0.62, "interface_energy_J_per_m2": 0.77, "k_mesh": [4, 4, 1], "largest_force_eV_per_angstrom": 0.06, "relaxation_settled": true, "thickest_mixed_layer_angstrom": 0.7, "contact_atoms": 52, "contact_atoms_over_3.6_angstrom_from_the_semiconductors": 33, "structure_from_the_learned_potential": {"lattice_angstrom": [[3.921, 5.545, 0.0], [-7.841, 5.545, 0.0], [2.226, 0.508, 42.142]], "species": ["Nb", "Nb", "Nb", "Nb", "Se", "Se", "Se", "Se", "Nb", "Nb", "Nb", "Nb", "Se", "Se", "Si", "Ge", "Nb", "Si", "Ge", "Ge", "Si", "Si", "Si", "Ge", "Ge", "Si", "Ge", "Ge", "Ge", "Ge", "Si", "Si", "Si", "Si", "Si", "Si", "Ge", "Ge", "Ge", "Si", "Si", "Si", "Ge", "Ge", "Ge", "Si", "Si", "Si", "Ge", "Ge", "Ge", "Si", "Si", "Si", "Ge", "Ge", "Ge", "Si", "Si", "Si", "Ge", "Ge", "Ge", "Si", "Si", "Si", "Ge", "Ge", "Ge", "Si", "Si", "Si", "Ge", "Ge", "Ge", "Si", "Si", "Si", "Ge", "Ge", "Ge", "Si", "Ge", "Ge", "Si", "Ge", "Si", "Ge", "Si", "Ge", "Si", "Si", "Ge", "Se", "Ge", "Ge", "Ge", "Si", "Si", "Se", "Se", "Nb", "Nb", "Nb", "Nb", "Nb", "Nb", "Nb", "Nb", "Se", "Se", "Nb", "Nb", "Nb", "Nb", "Se", "Se", "Se", "Se", "Nb", "Nb", "Nb", "Nb", "Se", "Se", "Nb", "Nb", "Nb", "Nb", "Nb", "Nb", "Nb", "Nb", "Se", "Se"], "cartesian_positions_angstrom": [[-1.523, 5.838, -18.71], [-3.484, 3.086, -18.697], [-0.579, 3.119, -18.628], [1.364, 5.912, -18.623], [0.09, 0.552, -18.604], [2.055, 3.361, -18.6], [-2.758, 6.675, -16.603], [-4.72, 3.927, -16.548], [-1.093, 1.401, -16.31], [0.797, 4.253, -16.282], [-0.251, 7.019, -16.012], [-2.214, 4.22, -15.965], [-6.362, 7.33, -15.786], [-4.456, 10.02, -15.506], [-0.464, 5.187, -14.179], [-2.557, 2.232, -14.172], [-0.069, 2.689, -13.869], [-3.337, 5.402, -13.819], [-1.812, 7.243, -13.733], [-5.647, 6.322, -13.623], [3.787, 5.63, -13.562], [-5.867, 8.151, -11.903], [-1.973, 2.702, -11.823], [-0.001, 4.236, -11.804], [-3.971, 9.628, -11.745], [-1.846, 8.471, -11.718], [-3.777, 4.278, -11.72], [-5.911, 6.899, -9.836], [1.986, 6.889, -9.839], [-1.928, 7.014, -9.805], [-0.008, 5.564, -9.82], [-3.932, 11.018, -9.798], [-3.877, 5.62, -9.774], [-1.969, 2.761, -7.879], [-5.89, 8.294, -7.872], [-1.928, 8.344, -7.817], [-3.896, 4.194, -7.837], [-0.002, 4.14, -7.869], [-3.924, 9.677, -7.82], [-3.912, 5.56, -5.871], [-7.848, 5.542, -5.879], [0.004, 5.537, -5.897], [-1.944, 6.934, -5.876], [-5.886, 6.929, -5.89], [1.96, 6.934, -5.895], [-1.96, 8.317, -3.921], [-5.881, 8.317, -3.921], [-1.96, 2.772, -3.921], [-3.921, 4.158, -3.921], [-3.921, 9.703, -3.921], [0.0, 4.158, -3.921], [-3.921, 5.545, -1.96], [0.0, 0.0, -1.96], [0.0, 5.545, -1.96], [-1.96, 6.931, -1.96], [-5.881, 6.931, -1.96], [1.96, 6.931, -1.96], [-1.96, 8.317, 0.0], [-5.881, 8.317, 0.0], [-1.96, 2.772, 0.0], [-3.921, 4.158, 0.0], [-3.921, 9.703, 0.0], [0.0, 4.158, 0.0], [-3.921, 5.545, 1.96], [-7.841, 5.545, 1.96], [0.0, 5.545, 1.96], [-1.96, 6.931, 1.96], [-5.881, 6.931, 1.96], [1.96, 6.931, 1.96], [-1.96, 8.317, 3.921], [1.96, 2.772, 3.921], [-1.96, 2.772, 3.921], [-3.921, 4.158, 3.921], [-3.921, 9.703, 3.921], [0.0, 4.158, 3.921], [-3.908, 5.573, 5.873], [-7.884, 5.512, 5.92], [0.026, 5.54, 5.878], [-1.931, 6.934, 5.848], [-5.908, 6.894, 5.902], [1.956, 6.958, 5.905], [-1.906, 8.427, 7.714], [0.055, 4.106, 7.805], [-3.982, 9.582, 7.855], [-1.957, 2.844, 7.856], [-3.896, 4.274, 7.882], [-5.925, 8.166, 7.948], [-1.883, 6.966, 9.518], [0.079, 5.562, 9.679], [-1.882, 1.377, 9.723], [-4.039, 10.893, 9.85], [-3.887, 5.686, 9.872], [-6.053, 6.819, 10.016], [-2.613, 4.483, 11.459], [-0.929, 7.501, 11.662], [0.294, 4.648, 11.929], [2.92, 4.779, 12.132], [-1.565, 1.784, 12.143], [0.95, 2.219, 12.177], [-3.679, 7.385, 12.797], [-5.662, 4.638, 12.8], [-3.52, 3.147, 13.511], [-1.633, 5.863, 13.57], [1.326, 5.949, 14.064], [-0.596, 3.187, 14.092], [0.303, 0.46, 14.199], [-5.525, 8.733, 14.236], [-2.498, 8.639, 14.723], [-4.482, 5.882, 14.729], [-0.519, 7.222, 15.62], [-2.496, 4.446, 15.634], [-1.875, 1.962, 16.449], [0.086, 4.738, 16.447], [1.044, 1.98, 16.477], [3.011, 4.76, 16.463], [-6.143, 4.978, 16.594], [-4.173, 7.751, 16.605], [-3.343, 2.988, 18.698], [-1.384, 5.763, 18.697], [1.261, 5.976, 18.809], [-0.702, 3.206, 18.808], [-7.564, 5.978, 18.844], [-5.605, 8.752, 18.844], [-2.99, 8.978, 19.648], [-4.947, 6.211, 19.65], [-0.966, 7.546, 20.658], [-2.929, 4.771, 20.656], [-1.947, 2.011, 21.02], [0.009, 4.78, 21.018], [2.921, 4.806, 21.248], [0.96, 2.035, 21.249], [-5.878, 4.788, 21.641], [-3.925, 7.565, 21.655], [-3.859, 3.348, 22.665], [-1.904, 6.121, 22.663]]}, "structure_relaxed_in_r2scan": {"lattice_angstrom": [[3.921, 5.545, 0.0], [-7.841, 5.545, 0.0], [2.318, 0.457, 42.107]], "species": ["Nb", "Nb", "Nb", "Nb", "Se", "Se", "Se", "Se", "Nb", "Nb", "Nb", "Nb", "Se", "Se", "Si", "Ge", "Nb", "Si", "Ge", "Ge", "Si", "Si", "Si", "Ge", "Ge", "Si", "Ge", "Ge", "Ge", "Ge", "Si", "Si", "Si", "Si", "Si", "Si", "Ge", "Ge", "Ge", "Si", "Si", "Si", "Ge", "Ge", "Ge", "Si", "Si", "Si", "Ge", "Ge", "Ge", "Si", "Si", "Si", "Ge", "Ge", "Ge", "Si", "Si", "Si", "Ge", "Ge", "Ge", "Si", "Si", "Si", "Ge", "Ge", "Ge", "Si", "Si", "Si", "Ge", "Ge", "Ge", "Si", "Si", "Si", "Ge", "Ge", "Ge", "Si", "Ge", "Ge", "Si", "Ge", "Si", "Ge", "Si", "Ge", "Si", "Si", "Ge", "Se", "Ge", "Ge", "Ge", "Si", "Si", "Se", "Se", "Nb", "Nb", "Nb", "Nb", "Nb", "Nb", "Nb", "Nb", "Se", "Se", "Nb", "Nb", "Nb", "Nb", "Se", "Se", "Se", "Se", "Nb", "Nb", "Nb", "Nb", "Se", "Se", "Nb", "Nb", "Nb", "Nb", "Nb", "Nb", "Nb", "Nb", "Se", "Se"], "cartesian_positions_angstrom": [[-1.524, 5.842, -18.736], [-3.476, 3.084, -18.718], [-0.581, 3.12, -18.613], [1.348, 5.926, -18.616], [0.067, 0.563, -18.605], [2.033, 3.384, -18.597], [-2.754, 6.663, -16.625], [-4.706, 3.921, -16.548], [-1.136, 1.438, -16.327], [0.792, 4.275, -16.254], [-0.278, 7.028, -15.972], [-2.223, 4.229, -15.918], [-6.379, 7.344, -15.81], [-4.464, 10.066, -15.492], [-0.411, 5.2, -14.105], [-2.577, 2.226, -14.136], [-0.09, 2.685, -13.897], [-3.416, 5.42, -13.831], [-1.836, 7.214, -13.73], [-5.672, 6.383, -13.59], [3.807, 5.623, -13.512], [-5.853, 8.183, -11.864], [-1.998, 2.727, -11.799], [-0.005, 4.228, -11.802], [-3.926, 9.619, -11.725], [-1.822, 8.42, -11.696], [-3.802, 4.3, -11.711], [-5.91, 6.905, -9.826], [1.984, 6.88, -9.843], [-1.932, 7.003, -9.772], [-0.014, 5.562, -9.794], [-3.924, 11.015, -9.787], [-3.883, 5.62, -9.758], [-1.968, 2.756, -7.88], [-5.881, 8.296, -7.862], [-1.926, 8.338, -7.802], [-3.896, 4.192, -7.83], [0.002, 4.132, -7.86], [-3.916, 9.682, -7.813], [-3.906, 5.554, -5.868], [-7.841, 5.54, -5.874], [0.004, 5.536, -5.893], [-1.944, 6.936, -5.867], [-5.879, 6.929, -5.886], [1.964, 6.934, -5.896], [-1.96, 8.317, -3.921], [-5.881, 8.317, -3.921], [-1.96, 2.772, -3.921], [-3.921, 4.158, -3.921], [-3.921, 9.703, -3.921], [0.0, 4.158, -3.921], [-3.921, 5.545, -1.96], [0.0, 0.0, -1.96], [0.0, 5.545, -1.96], [-1.96, 6.931, -1.96], [-5.881, 6.931, -1.96], [1.96, 6.931, -1.96], [-1.96, 8.317, 0.0], [-5.881, 8.317, 0.0], [-1.96, 2.772, 0.0], [-3.921, 4.158, 0.0], [-3.921, 9.703, 0.0], [0.0, 4.158, 0.0], [-3.921, 5.545, 1.96], [-7.841, 5.545, 1.96], [0.0, 5.545, 1.96], [-1.96, 6.931, 1.96], [-5.881, 6.931, 1.96], [1.96, 6.931, 1.96], [-1.96, 8.317, 3.921], [1.96, 2.772, 3.921], [-1.96, 2.772, 3.921], [-3.921, 4.158, 3.921], [-3.921, 9.703, 3.921], [0.0, 4.158, 3.921], [-3.899, 5.566, 5.876], [-7.877, 5.501, 5.915], [0.028, 5.54, 5.872], [-1.924, 6.937, 5.853], [-5.9, 6.879, 5.887], [1.964, 6.954, 5.902], [-1.886, 8.409, 7.729], [0.063, 4.101, 7.79], [-3.968, 9.565, 7.841], [-1.954, 2.834, 7.852], [-3.882, 4.277, 7.886], [-5.916, 8.159, 7.908], [-1.848, 6.962, 9.558], [0.101, 5.513, 9.685], [-1.88, 1.373, 9.725], [-4.038, 10.88, 9.811], [-3.879, 5.703, 9.867], [-6.068, 6.821, 9.975], [-2.617, 4.49, 11.47], [-0.969, 7.543, 11.716], [0.337, 4.633, 11.959], [2.971, 4.808, 12.098], [-1.576, 1.79, 12.12], [0.944, 2.164, 12.15], [-3.708, 7.409, 12.728], [-5.676, 4.672, 12.758], [-3.55, 3.192, 13.52], [-1.66, 5.89, 13.596], [1.301, 5.976, 14.085], [-0.632, 3.214, 14.098], [0.281, 0.496, 14.126], [-5.557, 8.774, 14.143], [-2.576, 8.686, 14.68], [-4.527, 5.945, 14.676], [-0.576, 7.279, 15.618], [-2.558, 4.504, 15.659], [-1.927, 2.01, 16.452], [0.035, 4.788, 16.454], [0.964, 2.052, 16.435], [2.924, 4.825, 16.42], [-6.239, 5.059, 16.549], [-4.268, 7.83, 16.568], [-3.329, 2.988, 18.718], [-1.361, 5.765, 18.716], [1.261, 5.988, 18.818], [-0.701, 3.215, 18.804], [-7.608, 6.022, 18.815], [-5.642, 8.803, 18.824], [-3.005, 9.01, 19.6], [-4.96, 6.235, 19.6], [-0.991, 7.586, 20.689], [-2.951, 4.797, 20.681], [-1.911, 1.994, 21.022], [0.049, 4.762, 21.018], [2.931, 4.81, 21.221], [0.976, 2.033, 21.218], [-5.797, 4.747, 21.576], [-3.853, 7.527, 21.587], [-3.788, 3.315, 22.671], [-1.833, 6.083, 22.658]]}}], "notes_on_the_results": {"notes": ["the search could add or remove atoms at the chemical potentials given, as if from a reservoir, and the interface energy includes what that gained; had the two crystals been their only source, with pure elements left over, the same cells would give 1.07 J/m², or less if those elements reacted in turn"]}, "run_times": ["structure search with the learned potential PET-MAD, 2 runs (135 to 188 atoms): 415 to 651 s each on 16 vCPUs (Intel Xeon).", "r²SCAN relaxation in our DFT code (135 atoms): 212 s on 16 vCPUs (AMD EPYC).", "r²SCAN single point in our DFT code (135 atoms): 757 s on 16 vCPUs (AMD EPYC)."]}